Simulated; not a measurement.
{"formula": "C14H42CdN4O16", "space_group": "C2", "property": "orbital make-up of the electronic states", "method": {"name": "r²SCAN+rVV10, with Löwdin's projections of the states", "program": "our DFT code", "known_error": "In our tests on 61 crystals, our DFT code and VASP agreed within 0.05 eV on a centre and 1 point on a share nine times in ten, but another choice of orbitals often changes a share by 10 to 60% of itself, and typically moves a centre by 0.1 eV, or by 0.3 for an early metal's d and 0.7 for a metal's p."}, "notes": ["Our DFT code projects the states on free atoms' orbitals, made orthogonal by Löwdin's method, and our own script averages over energy, so counts and shares are approximate.", "A shell's centre is the mean energy of the middle 80% of its filled states, over all its element's atoms, and its marks are the means around their 10% and 90% points. Its count includes its share of the bonds, so a formally empty shell has one too.", "What a shell has below the lowest energy that is counted, as in the 2s bands of N, O and F, is left out, so its count can be short.", "In our tests against measurement (in arXiv:1505.05245 and arXiv:2007.11150), r²SCAN put the d states of Zn and Cd 1.6 to 3.2 eV too high.", "Energies are from the valence-band top, and states are counted down to −12 eV, or −17 for Cd 4d. A shell may have gaps between its marks, so its centre is a mean and needn't be a level. Weight in a distant band can pull a mark far out, and the centre too.", "The shares of the highest filled and the lowest empty state are means over any states that are degenerate with them. Those within 0.3 eV can differ, since a flatter band nearby can outweigh that state.", "The rest of the states lies in shells that aren't named, such as most elements' outer s, or in no orbital, as between the atoms. Most metals' empty p shells aren't projected on, so their neighbours' counts and shares take in part of that weight.", "The remaining notes are on the crystal's structure and ground state.", "The gap in r²SCAN+rVV10 is typically 20 to 30% too narrow, by our tests."], "structure": {"cell": {"a": 14.964, "b": 10.366, "c": 7.905, "beta": 97.14}, "sites": [["N", "4c", 0.0062, 0.0058, 0.2784], ["N", "4c", 0.2186, 0.1218, 0.7885], ["H", "4c", 0.0048, 0.2443, 0.1366], ["H", "4c", 0.0078, 0.93, 0.6471], ["H", "4c", 0.0459, 0.2564, 0.3551], ["H", "4c", 0.0622, 0.319, 0.7208], ["H", "4c", 0.0651, 0.6496, 0.8102], ["H", "4c", 0.0707, 0.0342, 0.3142], ["H", "4c", 0.0804, 0.1105, 0.5781], ["H", "4c", 0.0625, 0.5353, 0.3059], ["H", "4c", 0.0963, 0.5374, 0.6965], ["H", "4c", 0.0792, 0.5011, 0.046], ["H", "4c", 0.0858, 0.7352, 0.5846], ["H", "4c", 0.1207, 0.802, 0.4294], ["H", "4c", 0.1541, 0.2889, 0.1315], ["H", "4c", 0.1777, 0.4365, 0.5112], ["H", "4c", 0.2039, 0.3684, 0.9673], ["H", "4c", 0.2225, 0.1438, 0.6627], ["H", "4c", 0.2194, 0.603, 0.966], ["H", "4c", 0.2621, 0.2361, 0.4169], ["H", "4c", 0.2404, 0.3857, 0.6761], ["H", "4c", 0.2422, 0.0924, 0.3963], ["H", "4c", 0.2578, 0.3705, 0.1795], ["Cd", "2a", 0, 0.9348, 0], ["C", "4c", 0.0147, 0.2411, 0.7348], ["C", "4c", 0.0574, 0.1112, 0.704], ["C", "4c", 0.1391, 0.0935, 0.8377], ["C", "4c", 0.1427, 0.4963, 0.1321], ["C", "4c", 0.1453, 0.7383, 0.096], ["C", "4c", 0.1924, 0.3731, 0.1008], ["C", "4c", 0.1999, 0.6151, 0.0938], ["O", "4c", 0.047, 0.5974, 0.7064], ["O", "4c", 0.0891, 0.7575, 0.9648], ["O", "4c", 0.1147, 0.8139, 0.55], ["O", "4c", 0.1235, 0.5003, 0.304], ["O", "4c", 0.1297, 0.0604, 0.9856], ["O", "4c", 0.1554, 0.8119, 0.2225], ["O", "4c", 0.195, 0.4495, 0.6334], ["O", "4c", 0.2155, 0.1729, 0.4318]], "relaxed_in": "r²SCAN+rVV10", "starting_structure": "a measured one from the Crystallography Open Database"}, "values": {"filled_shells": {"N 2p": {"electrons_per_atom": 3.9, "centre_eV": -4.87, "lower_mark_eV": -9.1, "upper_mark_eV": -0.6}, "H 1s": {"electrons_per_atom": 0.5, "centre_eV": -5.68, "lower_mark_eV": -9.1, "upper_mark_eV": -2.7}, "Cd 4d": {"electrons_per_atom": 10.0, "centre_eV": -5.87, "lower_mark_eV": -6.8, "upper_mark_eV": -4.2}, "C 2p": {"electrons_per_atom": 2.6, "centre_eV": -4.88, "lower_mark_eV": -8.5, "upper_mark_eV": -2.1}, "O 2p": {"electrons_per_atom": 4.9, "centre_eV": -3.56, "lower_mark_eV": -7.6, "upper_mark_eV": -0.9}}, "shares_within_0.3_eV_of_the_valence_band_top_percent": {"O 2p": 50, "N 2p": 23, "C 2p": 18, "Cd 4d": 3, "H 1s": 2, "the rest": 4}, "shares_within_0.3_eV_of_the_conduction_band_bottom_percent": {"C 2p": 50, "O 2p": 22, "N 2p": 9, "H 1s": 8, "the rest": 11}, "shares_of_the_highest_filled_state_percent": {"O 2p": 52, "N 2p": 21, "C 2p": 21, "Cd 4d": 2, "H 1s": 2, "the rest": 3}, "shares_of_the_lowest_empty_state_percent": {"C 2p": 30, "H 1s": 25, "O 2p": 13, "N 2p": 5, "the rest": 27}}, "ground_state": {"method": "r²SCAN+rVV10", "program": "our DFT code", "energy_above_hull_meV_per_atom": 79, "magnetic_order": "none"}, "notes_on_the_results": {"notes": ["The remaining notes are on the crystal's structure and ground state.", "Its volume ends 5% smaller than in the measured structure from which it began. The calculation leaves out thermal and zero-point expansion."]}, "run_times": {"this_property": ["Our DFT code, r²SCAN+rVV10 single point with density of states (77 atoms, 36 k-points, 7×7×7 k-mesh for the density of states): 3.5 min on 16 vCPUs (AMD EPYC)."]}}